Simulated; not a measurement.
{"formula": "Sc5Pd2Bi", "space_group": "I4/mcm", "property": "orbital make-up of the electronic states", "method": {"name": "r²SCAN, with Löwdin's projections of the states", "program": "our DFT code", "known_error": "In our tests on 61 crystals, our DFT code and VASP agreed within 0.05 eV on a centre and 1 point on a share nine times in ten, but another choice of orbitals often changes a share by 10 to 60% of itself, and typically moves a centre by 0.1 eV, or by 0.3 for an early metal's d and 0.7 for a metal's p."}, "notes": ["Our DFT code projects the states on free atoms' orbitals, made orthogonal by Löwdin's method, and our own script averages over energy, so counts and shares are approximate.", "A shell's centre is the mean energy of the middle 80% of its filled states, over all its element's atoms, and its marks are the means around their 10% and 90% points. Its count includes its share of the bonds, so a formally empty shell has one too.", "Energies are from the Fermi level, and states are counted down to −12 eV, or −17 for Sc 3d, Bi 6s and Bi 6p. A shell may have gaps between its marks, so its centre is a mean and needn't be a level. Weight in a distant band can pull a mark far out, and the centre too.", "Densities of states are of both spins, and are converged to about 5%, except beside narrow peaks and in dips. Those at the Fermi level are averaged over about 0.1 eV, so beside a steep edge they take in its tail.", "The rest of the states lies in shells that aren't named, such as most elements' outer s, or in no orbital, as between the atoms. Most metals' empty p shells aren't projected on, so their neighbours' counts and shares take in part of that weight.", "The d shell of Sc is wide enough to take in part of the neighbours' states, so its weight in the filled states and at the Fermi level can be too high.", "These states are calculated without spin–orbit coupling, which would split Bi 6p."], "values": {"filled_shells": {"Sc 3d": {"electrons_per_atom": 1.8, "centre_eV": -1.69, "lower_mark_eV": -4.3, "upper_mark_eV": -0.2}, "Pd 4d": {"electrons_per_atom": 9.3, "centre_eV": -3.81, "lower_mark_eV": -4.5, "upper_mark_eV": -2.9}, "Bi 6s": {"electrons_per_atom": 1.7, "centre_eV": -11.71, "lower_mark_eV": -11.8, "upper_mark_eV": -9.7}, "Bi 6p": {"electrons_per_atom": 4.0, "centre_eV": -3.35, "lower_mark_eV": -4.8, "upper_mark_eV": -1.7}}, "states_at_the_fermi_level_per_eV_per_atom": 0.64, "mean_states_per_eV_per_atom_in_ranges_from_the_fermi_level": {"−1.5 to 0 eV": 0.65, "−0.3 to 0 eV": 0.79, "0 to 0.3 eV": 1.15, "0 to 1.5 eV": 1.26}, "shares_at_the_fermi_level_percent": {"Sc 3d": 78, "Pd 4d": 3, "Bi 6p": 2, "the rest": 17}, "states_at_the_fermi_level_per_eV_per_atom_of_its_element": {"Sc 3d": 0.8, "Pd 4d": 0.085, "Bi 6s": 0.01, "Bi 6p": 0.092}}, "structure": {"cell": {"a": 7.309, "c": 12.906}, "sites": [["Sc", "4c", 0, 0, 0], ["Sc", "16l", 0.1518, 0.6518, 0.1425], ["Pd", "8h", 0.3606, 0.8606, 0], ["Bi", "4a", 0, 0, 0.25]], "relaxed_in": "r²SCAN", "starting_structure": "a calculated one, made by putting other elements into a structure from the Materials Project or the Crystallography Open Database and relaxing it with the learned potential PET-OMat"}, "ground_state": {"method": "r²SCAN", "program": "our DFT code", "energy_above_hull_meV_per_atom": 35, "magnetic_order": "none"}, "notes_on_the_results": {"notes": ["Within 1.5 eV of the Fermi level the density of states, per eV and atom and averaged over about 0.1 eV, is highest (1.50) at +0.85 eV. It stays above half of that from +0.03 to +1.48 eV. Within 1.5 eV of the Fermi level it is lowest (0.20) at the lower end of that range."]}, "run_times": {"this_property": ["Our DFT code, r²SCAN single point with density of states (16 atoms, 6×6×6 k-mesh, 11×11×11 k-mesh for the density of states): 22 s on 16 vCPUs (AMD EPYC)."]}}